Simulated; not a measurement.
{"formula": "MnFe", "space_group": "Imma", "property": "relaxed structure and formation energy", "method": {"name": "r²SCAN", "program": "dft", "known_error": "On magnetic metals in our tests, it missed measured formation enthalpies by 0.08 eV per atom and volumes by 2% on average. Its competing phases and elements may have used any of our builds. Put on one zero, their energies agreed within 0.13 meV per atom in nine of ten, but about one magnetic run in fifty ended in another state."}, "notes": ["A learned potential took the relaxation's first steps, and DFT finished it. No distortion of lower symmetry was looked for, except any that an order of spins or orbitals brings, so the crystal may be unstable against one.", "The hull is built from a list of measured and predicted phases of these elements, in the same method. Most of those were relaxed by a learned potential and then loosely by DFT, which in a few left the potential's cell as it was.", "In our tests the cohesive energies of 22 transition metals missed by 0.4 eV per atom on average, and a compound carries its elements' errors in proportion.", "The states at the Fermi level are averaged over about 0.1 eV.", "The formation energy is relative to antiferromagnetic δ-Mn (lower in r²SCAN than its usual form) and ferromagnetic bcc Fe.", "r²SCAN puts the magnetic metals Cr, Fe and Co too low in energy beside many of their compounds, so one that has been made can seem unstable, most of all where that element is among its competing phases. In our tests, the formation energies of CoSb, Co₂P, Zr₂Co, HfCo₂, FeGe, FeSi and Cr₃Si lay about 0.1 to 0.2 eV per atom above measured ones, but those of Pt's alloys with Cr or Fe (CrPt₃, FePt, FePt₃ and Fe₃Pt) lay about as far below.", "A non-collinear magnetic order, of which none was calculated, may be lower.", "r²SCAN can give a metal moments that are too large, or that the real one lacks, and can choose the wrong order.", "r²SCAN's large moments on Mn made several metals' volumes over 5% too large in our tests."], "caution": "Some of these results are doubtful; see the notes after them.", "structure": {"cell": {"a": 4.107, "b": 4.163, "c": 6.004}, "sites": [["Mn", "4e", 0, 0.25, 0.1141], ["Fe", "4e", 0, 0.25, 0.6293]], "relaxed_in": "r²SCAN", "before_relaxation": {"source": "a calculated one from the Alexandria database", "space_group": "Pnma", "cell": {"a": 4.292, "b": 3.922, "c": 4.957}, "sites": [["Mn", "4c", 0.0844, 0.25, 0.1239], ["Fe", "4c", 0.083, 0.25, 0.6258]]}}, "values": {"formation_energy_eV_per_atom": 0.108, "energy_above_hull_meV_per_atom": 108, "cohesive_energy_eV_per_atom": 3.84, "band_gap_eV": 0.0, "states_at_fermi_level_per_eV_per_atom": 0.51, "unenhanced_sommerfeld_coefficient_mJ_per_K2_per_mol_of_atoms": 1.19, "density_g_per_cm3": 7.17, "volume_Å3_per_atom": 12.83, "magnetic_order": "antiferromagnetic", "kind_of_order_is_decided_in_this_method": true, "net_moment_μB_per_formula_unit": 0.0, "dimensions_of_bonding": 3, "is_polar": false, "nearest_neighbours_Å": {"Mn–Mn": 2.49, "Fe–Fe": 2.51}, "neighbours": {"Mn": "4 Mn (2 at 2.49 and 2 at 2.62 Å) and 9 Fe (4 at 2.52 to 2.59 and 5 at 2.91 to 2.93 Å)", "Fe": "4 Fe (2 at 2.51 and 2 at 2.60 Å) and 9 Mn (4 at 2.52 to 2.59 and 5 at 2.91 to 2.93 Å)"}, "lowest_mixture_of_other_formulas": [{"formula": "Fe", "share_of_atoms": 0.5}, {"formula": "Mn", "share_of_atoms": 0.5}], "energy_above_that_mixture_meV_per_atom": 108}, "notes_on_the_results": {"notes": ["The crystal's relaxation moved far from the starting structure.", "The crystal's relaxation began in space group Pnma with 8 atoms in the primitive cell, and ended within 0.03 Å of the higher symmetry of space group Imma.", "Another structure of this formula, one from the Materials Project in space group P4/mmm, lies 6 meV per atom above the crystal."]}, "run_times": {"relaxation_and_ground_state": ["The learned potential PET-OMat, first guess at the structure, which DFT may not use (8 atoms): 8 s on 4 vCPUs (AMD EPYC).", "r²SCAN single point (8 atoms, 120 k-points, spin-polarised): 3.3 min on 4 vCPUs (AMD EPYC).", "r²SCAN single point, 2 runs (8 atoms, 420 k-points, spin-polarised, light settings): 37 to 67 s each on 16 vCPUs (AMD EPYC).", "r²SCAN relaxation, 9 runs (spin-polarised): from 13 s (8 atoms, 392 k-points, 5 steps) to 50 s (16 atoms, 200 k-points, 7 steps) on 16 vCPUs (AMD EPYC), summing to 4.5 min.", "r²SCAN single point, 13 runs (8 atoms, spin-polarised, light settings): from 15 s to 52 s (both of those: 420 k-points) on 4 vCPUs (AMD EPYC), summing to 5.8 min.", "r²SCAN single point, 37 runs (spin-polarised): from 7 s (8 atoms, 420 k-points, light settings) to 23 s (16 atoms, 245 k-points, light settings) on 16 vCPUs (AMD EPYC), summing to 8.3 min.", "r²SCAN single point with band energies (8 atoms, 840 k-points, bands at 354 k-points, spin-polarised): 17 s on 16 vCPUs (AMD EPYC).", "Together these used 4.6 vCPU-hours."]}}